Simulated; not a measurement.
{"formula": "CoGa2O4", "space_group": "Imma", "property": "the band gap as a Kohn–Sham gap plus an explicit derivative discontinuity", "method": {"name": "the GLLB-SC potential, starting from the crystal as relaxed in r²SCAN+U (U = 2.3 eV on Co)", "program": "GPAW 26.7.0", "run_in": "GLLB-SC", "in_general": "Kuisma and colleagues' potential (2010) models exact exchange, and jumps when an electron is added. It runs self-consistently on the ground state's structure, in any antiferromagnetic order, without spin–orbit coupling. Against measured gaps (Tran and Blaha's list, 2017), at measured cells, ours err by 0.35 eV without bias for 29 common s–p semiconductors. They average 0.8 eV too high for 19 wide-gap insulators, and 0.9 too low for four copper(I) compounds. GPAW gives the levels and the discontinuity, and our own scripts find the band edges. Any check in JDFTx uses pseudopotentials from an atomic solver of our own, since it can't read GPAW's files.", "caveats": ["GLLB-SC is erratic for antiferromagnets. In our tests Fe₂O₃'s gap lay 2.8 eV over the measured one, and those of MnO, Cr₂O₃, CoO and NiO 0.3 to 1.3 under.", "The real crystal is a cubic spinel with somewhat over half its Co on octahedral sites, mixed with Ga, and the rest on tetrahedral ones. This is an ordered model with all of it on octahedral sites, in Imma, whose a and b axes lie at 45° to the cube's."]}, "notes": ["GLLB-SC is erratic for antiferromagnets. In our tests Fe₂O₃'s gap lay 2.8 eV over the measured one, and those of MnO, Cr₂O₃, CoO and NiO 0.3 to 1.3 under. Where a second program found a gap too, that differed from GPAW's by up to 0.9 eV."], "caution": "Some of these results are doubtful; see the notes after them.", "values": {"band_gap_in_GLLB-SC_in_eV": 0.94, "excess_of_the_least_direct_gap_over_the_band_gap_in_GLLB-SC_in_eV": 0}, "structure": {"cell": {"a": 5.794, "b": 5.935, "c": 8.356}, "sites": [["Co", "4c", 0.25, 0.25, 0.25], ["Ga", "4a", 0, 0, 0], ["Ga", "4e", 0, 0.25, 0.6345], ["O", "8h", 0, 0.0043, 0.235], ["O", "8i", 0.2349, 0.25, 0.9978]], "relaxed_in": "r²SCAN+U (U = 2.3 eV on Co)", "starting_structure": "a calculated one from the Alexandria database"}, "notes_on_the_results": {"notes": ["Band gap in GLLB-SC, by GPAW, on the structure and in the magnetic order that r²SCAN+U gave: 0.94 eV, direct. That is in the zone of the magnetic cell, which is twice as large as the crystal's primitive cell and folds its bands. It began from free atoms with the ground state's moments, so a shell that has a choice of orbitals may have filled others than the ground state's.", "The Kohn–Sham levels lie 0.71 eV apart, and the derivative discontinuity raises the empty ones by 0.24 eV.", "Band gap in r²SCAN+U itself, by our DFT code in the ground state: 1.70 eV, direct.", "Moments within atomic spheres in GLLB-SC: Co 2.75 μB (r²SCAN+U has 2.59)."], "on_the_method": {"caveats": ["Band gap in GLLB-SC, by GPAW, on the structure and in the magnetic order that r²SCAN+U gave: 0.94 eV, direct. That is in the zone of the magnetic cell, which is twice as large as the crystal's primitive cell and folds its bands. It began from free atoms with the ground state's moments, so a shell that has a choice of orbitals may have filled others than the ground state's."]}}, "run_times": {"this_calculation": ["GPAW, GLLB-SC ground state and band-edge search (28 atoms, 36 k-points, spin-polarised): 13 min on 16 vCPUs (AMD EPYC)."]}}